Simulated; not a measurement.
{"formula": "MnSbS2", "space_group": "R-3m", "property": "magnetic ground state among collinear orders", "method": {"name": "r²SCAN", "program": "dft", "known_error": "On metals of V to Ni other than oxides and halides in our tests, it told rightly whether a magnet has a net moment or is an antiferromagnet in 82 of 96, made strong magnets' net moments 14% too large on average, and gave moments to 13 of 22 that have no magnetic order. Its competing phases and elements may have used any of our builds. Put on one zero, their energies agreed within 0.13 meV per atom in nine of ten, but about one magnetic run in fifty ended in another state."}, "notes": ["The moments are spins alone, and a site's is that within a sphere whose radius is about 0.4 of its atom's shortest bond.", "The values with spin–orbit coupling rest on a further run, with no atom moved and the spins started along c. All the others leave it out.", "The polarisation is averaged over about 0.1 eV.", "Moments that are too large can reverse the polarisation's sign, as they do in iron.", "In our tests r²SCAN made most magnetic metals' net moments too large, a few by over half. A weak moment can be several times too large, and even a large one may not be real.", "Without a U, r²SCAN can turn an insulating sulfide or selenide with moments into a metal, as r²SCAN did GaV₄S₈ in our tests, though most such metals had no gap in HSE06 either."], "caution": "Some of these results are doubtful; see the notes after them.", "structure": {"cell": {"a": 3.503, "c": 24.198}, "sites": [["Mn", "3a", 0, 0, 0], ["Sb", "3b", 0, 0, 0.5], ["S", "6c", 0, 0, 0.3889]], "relaxed_in": "r²SCAN", "starting_structure": "a calculated one from the Alexandria database"}, "values": {"magnetic_order": "ferromagnetic", "kind_of_order_is_decided_in_this_method": true, "net_moment_μB_per_formula_unit": 4.05, "magnetisation_T": 0.55, "site_moments_μB": {"Mn": 3.77, "Sb": 0.04, "S": -0.05}, "spin_polarisation_at_fermi_level_percent": 69, "with_spin_orbit": {"sizes_of_spin_moments_μB": {"Mn": 3.77}, "net_spin_moment_μB_per_formula_unit": 4.04}, "without_it_on_the_same_k_points": {"sizes_of_spin_moments_μB": {"Mn": 3.77}, "net_spin_moment_μB_per_formula_unit": 4.04}, "list_of_orders": [{"order": "parallel spins", "energy_meV_per_magnetic_atom": 0}, {"order": "spins opposed in none of the Mn–Mn pairs at 3.50 Å and half at 8.31 Å", "energy_meV_per_magnetic_atom": 8.9}, {"order": "spins opposed in none of the Mn–Mn pairs at 3.50 Å and all at 8.31 Å", "energy_meV_per_magnetic_atom": 17.6}, {"order": "spins opposed in 2/3 of the Mn–Mn pairs at 3.50 Å and 2/3 at 8.31 Å", "energy_meV_per_magnetic_atom": 23}]}, "ground_state": {"method": "r²SCAN", "program": "dft", "energy_above_hull_meV_per_atom": 144}, "notes_on_the_results": {"notes": ["By their coarse meshes of k-points, the list's energies can be several meV off.", "This is the lowest state found from 11 collinear starts. The list's distances and energies, per Mn, are from rougher runs with fewer k-points, on the structure relaxed from parallel spins. With the two compared states relaxed and with the full k-points, the best other state lies 5.6 meV per Mn higher. The best other state turns over less often than the simplest orders do, as with two layers up and two down, or unevenly, as with one spin in four. Against parallel spins, the lowest of the simplest lies at +21 meV per Mn with the full k-points. The list leaves out further states, from +34 up."]}}